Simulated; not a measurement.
{"formula": "MgO2", "space_group": "Pa-3", "property": "Seebeck coefficient against doping and temperature", "of": {"carriers": "holes"}, "method": {"name": "Boltzmann equation at a constant relaxation time, on HSE06's bands with spin–orbit coupling, as our own script fitted them to its levels and r²SCAN's", "program": "The DFT code and BoltzTraP2 26.3.1"}, "notes": ["BoltzTraP2 interpolated the bands from 231 k-points that symmetry leaves distinct, and misses further points near the edges by about 1 meV.", "Each mass is that of one parabolic band with as many holes and the same conductivity or Seebeck coefficient.", "While one sign of carrier conducts, the coefficient depends on how the relaxation time changes with energy, and not on its length. The second set of values has scattering in proportion to the density of states, which in doped crystals missed measurements by more, nearly always falling short, and sometimes had the wrong sign.", "Doping only moves the Fermi level in the static crystal's bands, which is crude at 10²¹ per cm³. Phonon drag and polarons are left out, and whether the crystal can be so doped or so heated isn't calculated.", "The remaining notes are on the crystal's structure and ground state.", "The gap in r²SCAN is typically 20 to 30% too narrow, by our tests."], "caution": "Some of these results are doubtful; see the notes after them.", "structure": {"cell": {"a": 4.834}, "sites": [["Mg", "4a", 0, 0, 0], ["O", "8c", 0.4112, 0.4112, 0.4112]], "relaxed_in": "r²SCAN", "starting_structure": "a calculated one from the Materials Project"}, "values": {"net_doping_per_cm3": [1e+18, 1e+19, 1e+20, 1e+21], "seebeck_coefficient_microvolt_per_K": {"300 K": [764, 566, 368, 178], "600 K": [841, 643, 444, 248], "900 K": [881, 682, 484, 287]}, "seebeck_coefficient_with_scattering_by_density_of_states_microvolt_per_K": {"300 K": [729, 531, 334, 150], "600 K": [806, 607, 409, 215], "900 K": [843, 645, 446, 249]}, "conductivity_over_relaxation_time_1e18_per_ohm_m_s": {"300 K": [0.0075, 0.075, 0.75, 7.5], "600 K": [0.0074, 0.074, 0.74, 7.4], "900 K": [0.0069, 0.069, 0.69, 6.8]}, "fermi_level_below_the_valence_band_top_eV": {"300 K": [-0.17, -0.11, -0.05, 0.03], "600 K": [-0.38, -0.27, -0.15, -0.02], "900 K": [-0.62, -0.44, -0.26, -0.08]}, "conductivity_mass_in_electron_masses": {"300 K": [3.8, 3.8, 3.8, 3.8], "600 K": [3.8, 3.8, 3.8, 3.8], "900 K": [4.1, 4.1, 4.1, 4.1]}, "seebeck_mass_in_electron_masses": {"300 K": [8.1, 8.1, 8.1, 7.9], "600 K": [7.4, 7.4, 7.4, 7.2], "900 K": [6.7, 6.7, 6.7, 6.6]}, "highest_power_factor_over_relaxation_time_1e10_W_per_m_K2_s": {"300 K": 24, "600 K": 45, "900 K": 56}, "doping_at_that_power_factor_per_cm3": {"300 K": 1e+21, "600 K": 1e+21, "900 K": 1e+21}, "seebeck_coefficient_at_that_power_factor_microvolt_per_K": {"300 K": 178, "600 K": 248, "900 K": 287}, "gap_of_these_bands_eV": 6.35}, "ground_state": {"method": "r²SCAN", "program": "dft", "energy_above_hull_meV_per_atom": 121, "magnetic_order": "none"}, "notes_on_the_results": {"notes": ["The bands are r²SCAN's, corrected by a fit to HSE06's own levels at 53 k-points. Near the edges the fit misses a point that is left out of it by about 1 meV, on average.", "The bands have a gap of 6.35 eV, against a gap of 4.70 eV in r²SCAN with spin–orbit coupling.", "Within 0.3 eV of their top, the valence bands have maxima at Γ (one valley, shared by 2 bands).", "The highest power factor is sought among the dopings of 10¹⁷ to 10²¹ per cm³ that give the coefficient the carriers' own sign, and leave the Fermi level within 0.5 eV of the gap. At 300, 600 and 900 K it is still rising at one of those limits."], "on_the_method": {"known_error": "In our only tests with gaps over 1 eV in r²SCAN, on three oxides and TiCoSb, whose gaps reach 2.2 eV, it fell short of all 14 measured coefficients, typically by a third."}}, "run_times": {"this_property": ["r²SCAN+SOC single point with band energies, 4 runs (12 atoms, 5×5×5 k-mesh): from 7 s (bands at 35 k-points) to 11 s (bands at 83 k-points) on 16 vCPUs (AMD EPYC), summing to 37 s.", "r²SCAN+SOC single point with band energies, 3 runs (12 atoms, 5×5×5 k-mesh): from 8 s (bands at 6 k-points) to 13 s (bands at 11 k-points) on 4 vCPUs (AMD EPYC), summing to 30 s.", "Gaussian-process model of a hybrid's correction to the bands, 3 runs: 2 to 3 s each on 4 vCPUs (AMD EPYC), summing to 7 s.", "HSE06+SOC single point with band energies, 2 runs (12 atoms, 32 k-points, light settings): 53 s (bands at 20 k-points) and 68 s (bands at 27 k-points) on 16 vCPUs (AMD EPYC).", "BoltzTraP2, band interpolation and Boltzmann transport (12 atoms, 12 bands, 231 irreducible k-points): 8 s on 4 vCPUs (AMD EPYC).", "BoltzTraP2, band interpolation and search for valleys (12 atoms, 12 bands, 231 irreducible k-points): 4 s on 4 vCPUs (AMD EPYC).", "Together these used 45 vCPU-minutes."]}}